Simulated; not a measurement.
{"formula": "La3Si", "space_group": "Cmcm", "property": "electric field gradients and quadrupole couplings", "method": {"name": "r²SCAN", "program": "dft", "known_error": "These runs use the DFT code's usual PAW data, as the ground state did."}, "notes": ["The gradients are for atoms at rest. Vzz is the tensor's principal value of largest size. A coupling is the size of eQVzz/h, for the isotope's tabulated quadrupole moment Q (Stone, IAEA, INDC(NDS)-0833, 2021). A site's number counts its element's sites in the structure's order.", "The gradients are those of the magnetic state, whose order, uneven filling of the orbitals or slight distortion can give a site a gradient or an asymmetry that the structure's symmetry forbids. Where it makes a site's atoms differ, the largest is given. An NQR line leaves out the hyperfine field of that order, which would split it.", "The remaining notes are on the crystal's structure and ground state.", "r²SCAN can give a metal moments that are too large, or that the real one lacks, and can choose the wrong order."], "caution": "Some of these results are doubtful; see the notes after them.", "values": {"sites": {"La1": {"Vzz_1e21_V_per_m2": 16.0, "asymmetry": 0.02, "Vzz_axis": "along c", "isotope": "139La", "quadrupole_coupling_size_MHz": 79.6, "highest_NQR_line_MHz": 17.1}, "La2": {"Vzz_1e21_V_per_m2": 10.2, "asymmetry": 0.27, "Vzz_axis": "at 85° to its shortest bond (to Si)", "isotope": "139La", "quadrupole_coupling_size_MHz": 50.7, "highest_NQR_line_MHz": 10.8}, "Si": {"Vzz_1e21_V_per_m2": -1.43, "asymmetry": 0.9}}}, "structure": {"cell": {"a": 4.273, "b": 12.669, "c": 9.7}, "sites": [["La", "4c", 0, 0.0731, 0.25], ["La", "8f", 0, 0.3541, 0.0515], ["Si", "4c", 0, 0.7543, 0.25]], "relaxed_in": "r²SCAN", "starting_structure": "a calculated one from the Alexandria database"}, "ground_state": {"method": "r²SCAN", "program": "dft", "energy_above_hull_meV_per_atom": null, "magnetic_order": "antiferromagnetic"}, "notes_on_the_results": {"notes": ["At Si, a coarser mesh of k-points may change the gradient by up to a quarter, or by 0.04 × 10²¹ V/m² where it is small.", "Where the asymmetry is near 1, Vzz's sign and axis say little.", "The remaining notes are on the crystal's structure and ground state.", "We don't give the energy above the hull, which is in doubt."]}, "run_times": {"this_property": ["r²SCAN single point with electric field gradients (16 atoms, 400 k-points, spin-polarised): 61 s on 16 vCPUs (AMD EPYC).", "r²SCAN single point with electric field gradients on a coarser k-mesh as a check (16 atoms, 168 k-points, spin-polarised): 4.0 min on 4 vCPUs (Intel Xeon).", "Together these used 32 vCPU-minutes."]}}